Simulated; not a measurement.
{"formula": "Zn2SnSe4", "space_group": "I-4", "property": "point defect", "of": {"defect": "interstitial H"}, "method": {"name": "DD-RSH-CAM supercell at one k-point, with the atoms held where r²SCAN+rVV10 left them after a search in PBEsol, and corrected for its size", "program": "VASP 6.6.1, with our DFT code for the band gap and the permittivities, and pydefect 0.10.1 for the correction"}, "notes": ["Charges from +1 to −1 were calculated, in a supercell of 56 atoms whose images lie 11.2 Å apart. There, at one mean-value k-point, away from Γ, VASP relaxed ten defect structures with PBEsol, and then, with r²SCAN+rVV10, the best at each charge that the defect held. A relaxation stops, often at its first step in the second functional, once it is predicted to gain under 4 meV more in the first or 8 meV in the second, and that gain is counted. One that runs out of steps may have up to 50 meV left. The size correction (after Kumagai and Oba) uses a static permittivity of 10.3 to 10.5 by axis.", "VASP then ran DD-RSH-CAM on four of the defect's structures and on the perfect cell, with the atoms held. Those are the states that were stable in r²SCAN or might become so, and the hybrid hasn't tested any other charge. The valence-band top is the perfect cell's highest level, moved by r²SCAN's step from its k-point to the true top, and the gap of 2.1 eV is DD-RSH-CAM's by our DFT code. These values leave out spin–orbit coupling, which narrows the ground state's gap by 0.11 eV. DD-RSH-CAM's share of exact exchange falls from 100% at short range to 14% at long range, which is the inverse of the crystal's electronic permittivity, and is half way between at 0.4 Å.", "Only its likeliest places were calculated, so a lower one may have been missed. Only the nearest neighbours are listed, so longer bonds may be left out.", "The remaining notes are on the crystal's structure and ground state.", "The gap in r²SCAN+rVV10 is typically 20 to 30% too narrow, by our tests.", "With spin–orbit coupling a gap in r²SCAN+rVV10 is usually too narrow, so it needn't be nearer the real one than the gap without."], "caution": "Some of these results are doubtful; see the notes after them.", "values": {"host_band_gap_eV": 2.14, "stable_charges": [1, -1], "transition_levels": [{"charges": "+1/-1", "above_valence_band_eV": 1.93, "below_conduction_band_eV": 0.21}]}, "structure": {"cell": {"a": 5.586, "c": 11.244}, "sites": [["Zn", "2a", 0, 0, 0], ["Zn", "2c", 0, 0.5, 0.25], ["Sn", "2b", 0, 0, 0.5], ["Se", "8g", 0.2277, 0.2586, 0.8634]], "relaxed_in": "r²SCAN+rVV10", "starting_structure": "a calculated one from the Alexandria database"}, "ground_state": {"method": "r²SCAN+rVV10", "program": "our DFT code", "energy_above_hull_meV_per_atom": 27, "magnetic_order": "none"}, "notes_on_the_results": {"notes": ["As the Fermi level rises through the gap, the defect's charge goes from +1 to −1. (+1/−1) lies 1.93 eV above the valence-band top and 0.21 eV below the conduction-band bottom. It takes more than one electron at once (negative U), and there the charge 0 lies 0.15 eV higher.", "Counting from the valence-band top, the study from r²SCAN+rVV10's energies, in HSE06's gap of 1.8 eV, has (+1/0) at 1.51 eV; (0/−1) at 1.56 eV. That puts (+1/0) 0.26 eV and (0/−1) 0.21 eV below HSE06's conduction-band bottom. That study's energy at a charge of 0 isn't plain r²SCAN's, whose self-interaction tends to spread a carrier. The trapped electron's energy is taken from its orbital, as calculated in the same structure without that carrier. Not all of that study's levels are settled.", "At a charge of +1, it has 1 Se at 1.51 Å. At a charge of −1, it has 1 Sn at 1.78 Å.", "Another form of this crystal is 2 meV per atom lower, so this one may be unstable to a distortion that this supercell can't hold."], "on_the_method": {"known_error": "This sort of defect wasn't checked systematically, but donors' levels deeper than 0.1 eV were 0.4 eV from measured ones on average, and anion vacancies' 0.2 eV."}}, "run_times": {"this_property": ["Our DFT code, r²SCAN DFPT permittivity and Born charges with their ground state (7 atoms, 128 k-points, further k-points of its own for the field's response): 29 s on 16 vCPUs (AMD EPYC).", "Our DFT code, RPA@r²SCAN dielectric matrix at one q-point with its ground state (7 atoms, 4 k-points, 732 empty bands, 150 eV screening cutoff): 14 s on 16 vCPUs (AMD EPYC).", "Our DFT code, DD-RSH-CAM single point (7 atoms, 5×5×5 k-mesh): 64 s on 16 vCPUs (AMD EPYC).", "Our DFT code, DD-RSH-CAM's screened stand-in single point with band energies (7 atoms, 5×5×5 k-mesh, bands at 2 k-points): 1.9 min on 16 vCPUs (AMD EPYC).", "Our DFT code, r²SCAN single point, 2 runs (7 atoms): 6 s (4×4×4 k-mesh) and 11 s (245 k-points) on 4 vCPUs (AMD EPYC).", "Our DFT code, r²SCAN single point with band energies, 3 runs (7 atoms): from 7 s (4×4×4 k-mesh, bands at 3 k-points) to 11 s (4×4×4 k-mesh, bands at 49 k-points) on 4 vCPUs (AMD EPYC), summing to 26 s.", "Our DFT code, HSE06 single point with band energies (7 atoms, 5×5×5 k-mesh, bands at 2 k-points): 86 s on 16 vCPUs (AMD EPYC).", "Our DFT code, r²SCAN DFPT Γ-point phonons, permittivity and Born charges with their ground state (7 atoms, 128 k-points, further k-points of its own for the field's response): 49 s on 16 vCPUs (AMD EPYC).", "pydefect, finite-size charge corrections, 15 runs: 2 to 3 s each on 4 vCPUs (AMD EPYC), summing to 35 s.", "Its runs, timed or not, include those on the perfect crystal, and the semilocal search for the defect's structures."]}}